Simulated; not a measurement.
{"formula": "Mg5CoO6", "space_group": "C2/m", "property": "orbital make-up of the electronic states", "method": {"name": "r²SCAN+U (U = 2.3 eV on Co), with Löwdin's projections of the states", "program": "our DFT code", "known_error": "In our tests on eleven compounds of Cr to Ni, VASP's U, which acts on other orbitals than our DFT code's, gave the d states 1 to 9 points more of the valence edge, in one made the lowest empty state another band's, and moved the d states' centre up by up to 0.4 eV and the anion's p down by up to 0.6 in the five where those were compared, while another choice of orbitals often changes a share by 10 to 60% of itself."}, "notes": ["Our DFT code projects the states on free atoms' orbitals, made orthogonal by Löwdin's method, and our own script averages over energy, so counts and shares are approximate.", "A shell's centre is the mean energy of the middle 80% of its filled states, over all its element's atoms, and its marks are the means around their 10% and 90% points. Its count includes its share of the bonds, so a formally empty shell has one too.", "What a shell has below the lowest energy that is counted, as in the 2s bands of N, O and F, is left out, so its count can be short.", "Energies are from the valence-band top, and states are counted down to −12 eV. A shell may have gaps between its marks, so its centre is a mean and needn't be a level. Weight in a distant band can pull a mark far out, and the centre too.", "The U lowers the filled states of the shell that it acts on and raises the empty ones, so these figures depend on its size.", "The shares of the highest filled and the lowest empty state are means over any states that are degenerate with them. Those within 0.3 eV can differ, since a flatter band nearby can outweigh that state.", "The rest of the states lies in shells that aren't named, such as most elements' outer s, or in no orbital, as between the atoms. Most metals' empty p shells aren't projected on, so their neighbours' counts and shares take in part of that weight.", "The remaining notes are on the crystal's structure and ground state.", "In our tests on oxides, the gap in r²SCAN with a U missed measured ones by 0.5 eV on average, and was about as often too wide as too narrow.", "r²SCAN+U can choose the wrong magnetic order, or give one to a crystal that really has none."], "caution": "The crystal's structure or ground state is in some doubt; see the notes after the results.", "structure": {"cell": {"a": 5.159, "b": 8.944, "c": 5.165, "beta": 109.53}, "sites": [["Mg", "2a", 0, 0, 0], ["Mg", "4g", 0, 0.3346, 0], ["Mg", "4h", 0, 0.1674, 0.5], ["Co", "2d", 0, 0.5, 0.5], ["O", "4i", 0.2467, 0, 0.7537], ["O", "8j", 0.2473, 0.1688, 0.2478]], "relaxed_in": "r²SCAN+U (U = 2.3 eV on Co)", "starting_structure": "a calculated one from the Alexandria database"}, "values": {"filled_shells": {"Co 3d": {"electrons_per_atom": 7.2, "centre_eV": -2.46, "lower_mark_eV": -5.1, "upper_mark_eV": -0.2}, "O 2p": {"electrons_per_atom": 5.5, "centre_eV": -2.78, "lower_mark_eV": -4.9, "upper_mark_eV": -1.1}}, "shares_within_0.3_eV_of_the_valence_band_top_percent": {"Co 3d": 56, "O 2p": 42, "the rest": 2}, "shares_within_0.3_eV_of_the_conduction_band_bottom_percent": {"Co 3d": 93, "O 2p": 5, "the rest": 2}, "shares_of_the_highest_filled_state_percent": {"Co 3d": 53, "O 2p": 46, "the rest": 1}, "shares_of_the_lowest_empty_state_percent": {"Co 3d": 93, "O 2p": 4, "the rest": 3}}, "ground_state": {"method": "r²SCAN+U", "program": "our DFT code", "energy_above_hull_meV_per_atom": 2, "magnetic_order": "antiferromagnetic"}, "notes_on_the_results": {"notes": ["The remaining notes are on the crystal's structure and ground state.", "The electrons with a U may settle in several states, and this is the lowest that a search found in this cell."]}, "run_times": {"this_property": ["Our DFT code, r²SCAN+U single point with density of states (24 atoms, 108 k-points, 1,014-point k-mesh for the density of states, spin-polarised): 90 s on 16 vCPUs (AMD EPYC)."]}}